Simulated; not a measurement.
{"fragment": "HMe-amd", "formula": "C4H10N2", "abbreviations": {"HMe-amd": "N,N'-dimethylacetamidine, C4H10N2"}, "face": "Rh(111)", "about": "Part of a network of reactions for the thermal atomic layer deposition of Rh on itself. The slab was cut from the crystal at rev-vdW-DF2's lattice (a = 3.811 Å), and is 6.6 Å thick, with its lowest 50% of atoms held. In rev-vdW-DF2's tests of this slab with Cl, CO and an adatom, a finer k-mesh than the energies' moved an energy of adsorption by up to 0.01 eV (0.6%), a wider cell (where the site was the same) by 0.04 eV (2.1%), and more held layers by 0.06 eV (3.0%), where the percentages are of those energies' mean size. The clean slab has no moment in rev-vdW-DF2, but r²SCAN+rVV10 has a magnetic state that is 3 meV an atom lower, which isn't used.", "method": "Plane-wave PAW DFT. rev-vdW-DF2 made the structures and vibrations, from starts that learned potentials proposed, and r²SCAN+rVV10, optB88-vdW and RPBE are single points on those structures. optB88-vdW is close kin to rev-vdW-DF2, so their agreement shows little, and RPBE has no dispersion, so it binds large fragments too weakly. A star marks what is adsorbed. Each fragment is alone in its cell on a clean face, where a film that grows is crowded and rough. Energies are electronic, with no zero-point energy unless they say so. The slab is Rh64, with its lowest 32 atoms held, in a cell of 1.01 nm² by 25 Å, with a dipole correction. Its k-mesh is 2×2 shifted for structures and 3×3 shifted for energies, which are extrapolated from a Gaussian smearing of 0.2 eV. Each energy had a search for lower electronic states. rev-vdW-DF2's also tested for a magnet, and the other methods have spin only where it found one. Free molecules and solids were relaxed in rev-vdW-DF2 too, in cells and meshes of their own, and each method has one cutoff for them and the slab. Atoms count as bonded within 1.22 times the sum of their covalent radii plus 0.1 Å, and hollows of different stacking aren't told apart. Wavenumbers are with the slab held still, so by the reduced mass the stretch of a bond to one of its atoms is too low, by up to about half where that atom is much the lighter.", "search": "The learned potential PET-MAD relaxed 112 starts, which were made by docking it at random sites. It then tried 96 changes to the lowest. Another learned potential relaxed 144 more starts. DFT relaxed 5 of the proposed structures.", "known_errors": ["Against 9 binding energies of H, O and small molecules on Ru, Rh and Ir, derived from measurements, the mean absolute error was 0.33 eV (29% of the mean size) in rev-vdW-DF2, 0.49 (43%) in r²SCAN+rVV10, 0.33 (29%) in optB88-vdW and 0.29 (25%) in RPBE. In rev-vdW-DF2, all of them were too strong. RPBE's error is mostly that of NH₃ and two alkanes, which it binds too weakly or not at all. In rev-vdW-DF2, 7 differences between them of over 0.2 eV (0.61 on average) were 25% off, and 100% had the right sign. So rev-vdW-DF2 missed our pass mark (0.2 eV and 25%, with differences under 50% off and 85% right in sign). Trends between faces are barely tested. No measured case had a halogen, a precursor or a large ligand, or was on Mo or a compound.", "A random 75 early fragments were searched again, about three times as hard and from another seed. In rev-vdW-DF2 that found a state over 0.1 eV lower (3% of a mean formation energy) in 6 of them, by at most 0.8 eV. The larger ones among them had had about 50 to 65 starts on PET-MAD, where later ones have 112."], "adsorption_energy_eV": {"reaction": "HMe-amd(g) → HMe-amd*", "rev-vdW-DF2": -2.05, "r²SCAN+rVV10": -2.4, "optB88-vdW": -2.04, "RPBE": -0.2, "range": "2.20 eV, 132% of their mean size (0.36 eV without RPBE)", "signs": "agree"}, "formation_energy_eV": {"reaction": "4 CH4(g) + 2 NH3(g) → HMe-amd* + 6 H2(g)", "rev-vdW-DF2": 2.49, "r²SCAN+rVV10": 2.74, "optB88-vdW": 2.45, "RPBE": 5.12, "range": "2.67 eV, 83% of their mean size (0.29 eV without RPBE)", "signs": "agree"}, "desorption": {"about": "Whole, by detailed balance with an ideal gas, assuming that every collision sticks with no barrier, on 15 sites a nm². It may react sooner. The adsorbate's atoms vibrate harmonically on a rigid slab, with imaginary modes and those under 50 cm⁻¹ raised to that, which understates the entropy of what is loosely bound.", "°C": [200, 300, 400], "rev-vdW-DF2_zero_point_change_on_adsorbing_eV": 0.05, "free_energy_of_adsorption_at_10_Pa_eV": {"rev-vdW-DF2": [-0.48, -0.16, 0.16], "r²SCAN+rVV10": [-0.83, -0.51, -0.19], "optB88-vdW": [-0.47, -0.14, 0.18]}, "log10_rate_constant_per_s": {"rev-vdW-DF2": [-1.2, 2.5, 5.1], "r²SCAN+rVV10": [-4.9, -0.6, 2.4], "optB88-vdW": [-1.0, 2.6, 5.2], "range": [3.9, 3.2, 2.8]}, "unbound_at_this_structure_or_too_weakly_bound_for_a_rate_in": ["RPBE"]}, "in_rev-vdW-DF2": {"bonded": "N to 2 Rh; C to 1 Rh; N to 1 Rh", "bonds_to_the_slab_Å": {"N5–Rh(s)": [2.06, 2.15], "C6–Rh(s)": [2.06], "N11–Rh(s)": [2.18]}, "own_bonds_Å": {"C1–N5": 1.47, "N5–C6": 1.45, "C6–C7": 1.52, "C6–N11": 1.51, "N11–C13": 1.48}, "bader_charge_e": -0.18, "bader_charges_e": {"C1": 0.31, "N5": -0.91, "C6": 0.48, "C7": 0.02, "N11": -0.92, "C13": 0.3}, "work_function_eV": {"clean": 5.43, "with_it": 4.02}, "d_band_centre_of_the_bonded_atoms_when_clean_eV": -1.77, "largest_move_of_a_slab_atom_Å": 0.15, "wavenumbers_cm-1": "91 119 129 167 204 231 256 267 281 313 326 340 397 502 521 632 696 822 877 989 1006 1038 1050 1067 1091 1114 1126 1179 1342 1358 1378 1390 1404 1412 1418 1425 1439 1442 2883 2895 2923 2958 2987 2991 2996 3028 3033 3293", "poses_and_their_eV_above_it_on_the_structures_mesh": [["N to 2 Rh; C to 1 Rh; N to 1 Rh", 0.0], ["N to 2 Rh; C to 1 Rh; N to 1 Rh", 0.05], ["N to 2 Rh; C to 1 Rh; N to 1 Rh", 0.17], ["N to 1 Rh (×2); C to 1 Rh", 0.21], ["N to 1 Rh (×2)", 0.31]], "structure_Å": "C1 0.00 0.00 2.85; H2 0.89 -0.55 2.51; H3 -0.62 -0.67 3.46; H4 0.33 0.85 3.47; N5 -0.75 0.48 1.67; C6 -1.87 1.37 1.94; C7 -2.83 0.88 3.01; H8 -3.76 1.47 3.01; H9 -2.38 0.94 4.02; H10 -3.09 -0.16 2.80; N11 -1.38 2.78 2.12; H12 -0.39 2.76 2.39; C13 -2.14 3.65 3.05; H14 -2.13 3.26 4.08; H15 -3.18 3.74 2.69; H16 -1.68 4.65 3.02; Rh(s) -1.22 -0.95 0.14; Rh(s) 0.19 1.28 0.02; Rh(s) -2.64 1.34 0.03; Rh(s) -1.24 3.61 0.11"}, "run_times": ["a search for a fragment's poses with the learned potential PET-MAD (80 atoms): 614 s on 16 vCPUs (Intel Xeon).", "relaxations with a learned potential, and not DFT (80 atoms): 19 s on one shared H100.", "rev-vdW-DF2 relaxation of a slab, 6 runs (64 to 80 atoms): 27 to 294 s each on 16 vCPUs (AMD EPYC, Intel Xeon).", "rev-vdW-DF2 single point on a slab, with a search for lower electronic states, 3 runs (64 to 80 atoms): 18 to 438 s each on 16 vCPUs (AMD EPYC).", "r²SCAN+rVV10 single point on a slab, with a search for lower electronic states, 2 runs (64 to 80 atoms): 101 to 183 s each on 16 vCPUs (AMD EPYC).", "optB88-vdW single point on a slab, with a search for lower electronic states, 2 runs (64 to 80 atoms): 40 to 176 s each on 16 vCPUs (AMD EPYC, Intel Xeon).", "RPBE single point on a slab, with a search for lower electronic states, 2 runs (64 to 80 atoms): 29 to 161 s each on 16 vCPUs (AMD EPYC, Intel Xeon).", "rev-vdW-DF2 force constants of an adsorbate by finite differences in the DFT code, 3 runs (80 atoms): 454 to 1,272 s each on 16 vCPUs (AMD EPYC, Intel Xeon)."]}